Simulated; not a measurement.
{"film": "amorphous InGaZnO₄ (cooled at 3 K/ps)", "defect": "one H in an oxygen vacancy", "method": "Plane-wave PAW DFT in VASP 6.6.1, with the potentials In_d, Ga_d_GW, Zn, O and H, at 450 eV, in a periodic amorphous cell of about 72 metal atoms, made self-consistent at the one k-point (¼, ¼, ¼). Each run begins with a rough one in PBEsol, which in a charged cell gives a BRMIX warning, as it starts from neutral atoms. Every run is a single point at a structure that r²SCAN relaxed in our DFT code, in a cell that a learned potential had quenched. A defect's structure is a minimum from a search about one site. It needn't be the lowest there, nor its charge the stable one. The cell has one defect for about 100 O, and a uniform background cancels any charge. Its O are matched to the perfect film's by the least movement, which also names any vacant site, and a distance from the defect is from the nearest of that site and its H. r²SCAN and LAK are meta-GGAs, and HSE06 is a screened hybrid. A quadrupole coupling, as NMR sees it, is C_Q = eQV_zz/h, where V_zz is the largest principal value in size of the electric field gradient at the nucleus, with the atoms at rest and no spin. η is that tensor's asymmetry, from 0 to 1, and near 1 the sign of C_Q means little. Q is 2.85783 for ²H, −25.58 for ¹⁷O, 772 for ¹¹⁵In, 107 for ⁷¹Ga and 122 for ⁶⁷Zn, in mb (Pyykkö, Mol. Phys. 116, 1328, 2018), the last good to 8%. The cores are frozen, so their polarisation is left out. The atoms described are any H, any hydroxyl's O, the nearest metal to any H on metal and, where electrons are trapped, the nearby metal or pair of metals whose spheres gain most s electrons in r²SCAN. Beside an H, those must also match the metals that hold the electrons in our DFT code. If that leaves no O or no metal, the most changed one is added, which is that within 4 Å whose 1s level the defect moves most, up or down. In, Ga and Zn count as bonded to O within 2.65, 2.35 and 2.5 Å, and to H within 2.45, 2.2 and 2.25, and H to O within 1.3.", "film's_making": "The film is modelled by 8 cubic, periodic and stoichiometric cells of 168 atoms, with no surface and no hydrogen of their own. A learned potential cooled each from a melt, at 3 K/ps from 1,900 to 700 K, at no pressure. r²SCAN relaxed the cells to zero pressure, though a cube keeps a shear stress of about 1 GPa, and aged them: it put a vacancy (neutral, and +2) or a proton at each O, or a hydride beside each metal atom, relaxed, undid that and relaxed again, and kept any form that was over 0.04 eV lower with no O–O or metal–metal bond. A wider search can still find lower ones. A sputtered or ALD film isn't made so, and its structure may differ.", "known_errors": "Against PySCF's r²SCAN with all electrons in 11 small molecules, the gradients at In, Ga and Zn were on average 10 to 12% too small with the usual potentials, and 2 to 4% with semicore ones, which free the next s and p shells. With either they were about 4% too small at O, and 3% too large at H. In four cells of amorphous InGaZnO₄, semicore potentials raised In's by 10%, Ga's by 9% and Zn's by 4%. No value here is corrected for that. In five defects' cells with the usual potentials, a cutoff of 600 eV or four k-points moved an element's in r²SCAN by under 1% on average. No larger cell was tried, and no second code has repeated a film.", "lab_check": "Against seven measured couplings of Zn, Ga and O in crystalline oxides and hydroxides, r²SCAN's median miss was 20%, which misses our bar of 15%, LAK's 20% and HSE06's 18%. r²SCAN's were 20 to 26% too small at three Ga, 43% at the one Zn, and up to 17% too large at three O. With semicore potentials, which we tried afterwards, its median miss was 18%. We found none at In or H, or in a film.", "series": "Quadrupole couplings: single H atoms in oxygen vacancies in amorphous InGaZnO₄ (cooled at 3 K/ps)", "cell": {"name": "cell 1, site 120", "atoms_with_no_defect": "In24 Ga24 Zn24 O96", "side_Å": 12.86, "film's_density_g/cm³": 5.88}, "charge": "−1", "hydrogen_is": "H on metal", "metals_about_the_vacant_site_in_the_perfect_film": "InGaZn2", "atoms_within_4_Å_of_the_defect_or_described_below,_by_their_numbers_in_this_cell,_xyz_in_Å": "the vacant site: -0.35 3.07 2.03; H 167: 0.00 0.00 0.00; Ga 28: -1.13 2.92 1.13; Ga 40: -0.39 -1.39 -0.47; Ga 39: -0.62 2.94 3.67; O 135: 0.27 1.60 1.24; Zn 59: -0.48 0.05 2.13; O 77: -0.21 4.57 0.40; Zn 70: 0.65 1.89 -1.05; O 156: 1.53 0.44 -2.06; O 108: -2.15 -1.14 -1.05; Zn 66: -2.51 0.90 -0.53; O 107: 0.13 -2.55 0.93; Ga 30: 1.60 4.43 0.63; O 150: -0.41 1.05 3.99; O 80: -1.24 2.38 -0.87; O 165: -2.63 1.55 1.28; O 102: 1.84 4.93 2.40; In 11: 2.31 1.17 1.45; O 86: 1.58 -0.53 2.47; O 119: 0.60 -2.42 -1.63; O 152: 0.72 3.51 4.88; O 147: -2.03 3.53 4.77; O 134: 2.19 2.80 -0.05; Ga 27: 1.73 -1.30 -2.60; O 88: -1.64 -1.23 2.91; O 120: -2.77 5.36 0.77; Ga 43: -1.08 6.24 0.36; Zn 48: -1.55 5.38 4.71; O 118: 3.30 2.26 2.86; Ga 37: 3.17 4.01 3.34; O 123: -1.68 1.11 -3.44", "about_this_form": ["A wider search in r²SCAN has since found a lower form at this site and charge.", "In r²SCAN this form's highest filled level lies over the conduction edge or within 0.3 eV of it, so in a larger cell the band may take its electrons.", "Its H is bonded as at charge +1, and metals nearby trap the two further electrons. Except in Ga-rich films with no In, such forms nearly always lie over their site's form at +1 in HSE06, even with the Fermi level at the conduction edge."], "nuclei": [{"nucleus": "²H of atom 167", "is": "an H on metal", "neighbours_(and_how_many_O_each_metal_has)": "Ga at 1.52 Å (3 O), Zn at 2.18 Å (4 O); nearest O at 2.04 and 2.60 Å", "C_Q_MHz": {"r²SCAN": 0.079, "LAK": 0.082, "HSE06": 0.078}, "η": {"r²SCAN": 0.12, "LAK": 0.12, "HSE06": 0.13}}, {"nucleus": "¹⁷O of atom 135", "is": "the most changed O within 4 Å", "neighbours_(and_how_many_O_each_metal_has)": "Ga at 1.93 Å (4 O), Zn at 1.93 Å (4 O), In at 2.10 Å (5 O), Zn at 2.34 Å (5 O); H at 2.04 Å", "from_the_defect_Å": 1.78, "in_the_perfect_film": "Ga at 1.85 Å (4 O), Zn at 1.97 Å (4 O), Zn at 2.14 Å (5 O), In at 2.21 Å (5 O)", "moved_from_there_Å": 1.37, "in_the_perfect_film_in_r²SCAN": {"C_Q_MHz": 3.23, "η": 0.55}, "C_Q_MHz": {"r²SCAN": 3.96, "LAK": 3.78, "HSE06": 4.17}, "η": {"r²SCAN": 0.67, "LAK": 0.65, "HSE06": 0.67}}, {"nucleus": "⁷¹Ga of atom 40", "is": "the nearest metal to an H on metal", "neighbours": "O at 1.84, 1.87 and 1.89 Å; H at 1.52 Å; nearest metal Zn at 2.97 Å", "from_the_defect_Å": 1.52, "in_the_perfect_film": "O at 1.84, 1.85, 1.85 and 1.87 Å; nearest metal Zn at 2.96 Å", "moved_from_there_Å": 0.34, "in_the_perfect_film_in_r²SCAN": {"C_Q_MHz": 25.0, "η": 0.29}, "C_Q_MHz": {"r²SCAN": -28.2, "LAK": -28.2, "HSE06": -29.0}, "η": {"r²SCAN": 0.85, "LAK": 0.85, "HSE06": 0.84}}, {"nucleus": "⁷¹Ga of atom 39", "is": "a metal with a share of the trapped electrons", "neighbours": "O at 1.88, 1.89 and 1.92 Å; nearest metal Ga at 2.60 Å", "from_the_defect_Å": 1.68, "in_the_perfect_film": "O at 1.83, 1.83, 1.86 and 1.86 Å; nearest metal Zn at 2.82 Å", "moved_from_there_Å": 0.23, "s_electrons_gained_in_r²SCAN": 0.11, "in_the_perfect_film_in_r²SCAN": {"C_Q_MHz": -17.1, "η": 0.24}, "C_Q_MHz": {"r²SCAN": -19.5, "LAK": -21.1, "HSE06": -20.9}, "η": {"r²SCAN": 0.53, "LAK": 0.48, "HSE06": 0.51}}, {"nucleus": "⁷¹Ga of atom 28", "is": "a metal with a share of the trapped electrons", "neighbours": "O at 1.93, 2.03, 2.03 and 2.07 Å; nearest metal Ga at 2.60 Å", "from_the_defect_Å": 1.21, "in_the_perfect_film": "O at 1.89, 1.89, 1.89, 1.97 and 2.14 Å; nearest metal Zn at 2.92 Å", "moved_from_there_Å": 0.84, "s_electrons_gained_in_r²SCAN": 0.08, "in_the_perfect_film_in_r²SCAN": {"C_Q_MHz": 10.2, "η": 0.29}, "C_Q_MHz": {"r²SCAN": -12.4, "LAK": -13.8, "HSE06": -13.6}, "η": {"r²SCAN": 0.93, "LAK": 0.82, "HSE06": 0.89}}], "other_atoms_within_4_Å": {"columns": "the atom (and its neighbours), its distance from the defect in Å, C_Q in MHz in the perfect film in r²SCAN, the same here in r²SCAN, LAK and HSE06, and η here in r²SCAN", "rows": ["Zn 59 (4 O and 1 H, was 4 O) 2.18 -15.6 -35.8 -36.3 -37.7 0.10", "O 77 (Ga3) 2.21 4.88 5.78 5.40 6.02 0.26", "Zn 70 (5 O) 2.26 -12.2 -18.3 -18.7 -18.9 0.99", "O 156 (InGaZn) 2.60 4.70 4.53 -4.23 4.80 0.99", "O 108 (In2GaZn, was InGaZn) 2.65 -3.87 -2.89 -2.70 -3.08 0.78", "Zn 66 (4 O) 2.72 -17.4 19.5 19.8 20.1 0.94", "O 107 (In3Ga) 2.72 2.09 1.90 -1.82 2.02 0.98", "Ga 30 (4 O, was 5 O) 2.75 13.6 14.2 14.2 14.8 0.33", "O 150 (InGaZn2) 2.82 2.39 3.62 3.45 3.69 0.11", "O 80 (InGaZn2) 2.82 -2.01 -1.35 -1.23 -1.48 1.00", "O 165 (InGaZn, was InGaZn2) 2.85 -1.14 3.88 3.60 4.03 0.66", "O 102 (InGa2) 2.89 5.88 5.66 5.38 5.85 0.23", "In 11 (5 O) 2.97 -195 -132 -132 -142 0.28", "O 86 (In2Zn2, was In2Zn) 2.98 5.73 2.74 2.53 2.88 0.57", "O 119 (InGa2) 2.98 4.34 3.99 3.76 4.19 0.34", "O 152 (InGaZn) 3.08 5.55 5.29 4.95 5.46 0.47", "O 147 (Ga2Zn) 3.25 4.40 5.12 4.75 5.21 0.48", "O 134 (InGaZn2) 3.29 -2.41 3.12 3.04 -3.20 0.99", "Ga 27 (4 O) 3.39 -9.3 -10.8 -10.8 -11.2 0.61", "O 88 (In2Zn) 3.56 4.29 4.49 4.11 4.77 0.30", "O 120 (Ga3) 3.56 4.79 3.69 3.38 3.86 0.84", "Ga 43 (5 O, was 4 O) 3.65 24.3 17.8 18.0 18.6 0.53", "Zn 48 (4 O) 3.73 -20.1 -21.6 -21.9 -22.7 0.61", "O 118 (InGaZn) 3.83 5.02 4.99 4.59 5.24 0.52", "Ga 37 (4 O) 3.86 -12.6 -10.9 -10.8 -11.2 0.93", "O 123 (In2Ga) 3.99 4.98 4.74 4.35 5.03 0.05"]}, "run_times": ["r²SCAN ground state, with core levels and field gradients, in VASP, 2 runs (168 atoms): 471 to 587 s each on 16 vCPUs (AMD EPYC, Intel Xeon).", "LAK ground state, with core levels and field gradients, in VASP (168 atoms): 1,289 s on 16 vCPUs (AMD EPYC).", "HSE06 ground state, with core levels and field gradients, in VASP (168 atoms): 3,192 s on 16 vCPUs (AMD EPYC)."]}